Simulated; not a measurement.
{"formula": "V3(P2O7)2", "space_group": "P2_1/c", "property": "electric field gradients and quadrupole couplings", "method": {"name": "r²SCAN+U (U = 1 eV on V)", "program": "dft", "known_error": "In our tests on 74 crystals, none a known magnet or with a U, 83 quadrupole couplings lay typically 10% from the measured ones, but small ones can be far off, and in four salts with nearly degenerate d orbitals Fe's Mössbauer splittings were mostly 1.6 to 3 times too large."}, "notes": ["The gradients are for atoms at rest. Vzz is the tensor's principal value of largest size. A coupling is the size of eQVzz/h, for the isotope's tabulated quadrupole moment Q (Stone, IAEA, INDC(NDS)-0833, 2021). A site's number counts its element's sites in the structure's order.", "The gradients are those of the magnetic state, whose order, uneven filling of the orbitals or slight distortion can give a site a gradient or an asymmetry that the structure's symmetry forbids. Where it makes a site's atoms differ, the largest is given. An NQR line leaves out the hyperfine field of that order, which would split it.", "The remaining notes are on the crystal's structure and ground state.", "r²SCAN+U can choose the wrong magnetic order, or give one to a crystal that really has none."], "caution": "Some of these results are doubtful; see the notes after them.", "structure": {"cell": {"a": 7.228, "b": 7.833, "c": 9.396, "beta": 110.88}, "sites": [["V", "2a", 0, 0, 0], ["V", "4e", 0.1888, 0.1289, 0.5279], ["P", "4e", 0.1203, 0.7119, 0.8049], ["P", "4e", 0.402, 0.0521, 0.2949], ["O", "4e", -0.0025, 0.7143, 0.6334], ["O", "4e", 0.0382, 0.5807, 0.8915], ["O", "4e", 0.1475, 0.6187, 0.3809], ["O", "4e", 0.2695, 0.1219, 0.1383], ["O", "4e", 0.3243, 0.6384, 0.8067], ["O", "4e", 0.3706, 0.1574, 0.4196], ["O", "4e", 0.3833, 0.5231, 0.1823]], "relaxed_in": "r²SCAN+U (U = 1 eV on V)", "starting_structure": "a calculated one from the Materials Project"}, "values": {"sites": {"V1": {"Vzz_1e21_V_per_m2": 5.49, "asymmetry": 0.31, "Vzz_axis": "at 90° to its shortest bond (to O)", "isotope": "51V", "quadrupole_coupling_size_MHz": 6.9, "highest_NQR_line_MHz": 1.46}, "V2": {"Vzz_1e21_V_per_m2": -3.43, "asymmetry": 0.43, "Vzz_axis": "at 86° to its shortest bond (to O)", "isotope": "51V", "quadrupole_coupling_size_MHz": 4.32, "highest_NQR_line_MHz": 0.907}, "P1": {"Vzz_1e21_V_per_m2": 4.54, "asymmetry": 0.85}, "P2": {"Vzz_1e21_V_per_m2": 6.63, "asymmetry": 0.44}, "O1": {"Vzz_1e21_V_per_m2": 9.68, "asymmetry": 0.59, "isotope": "17O", "quadrupole_coupling_size_MHz": 5.99, "highest_NQR_line_MHz": 1.7}, "O2": {"Vzz_1e21_V_per_m2": 8.85, "asymmetry": 0.79, "isotope": "17O", "quadrupole_coupling_size_MHz": 5.48, "highest_NQR_line_MHz": 1.5}, "O3": {"Vzz_1e21_V_per_m2": 8.78, "asymmetry": 0.37, "isotope": "17O", "quadrupole_coupling_size_MHz": 5.43, "highest_NQR_line_MHz": 1.59}, "O4": {"Vzz_1e21_V_per_m2": 9.57, "asymmetry": 0.64, "isotope": "17O", "quadrupole_coupling_size_MHz": 5.92, "highest_NQR_line_MHz": 1.66}, "O5": {"Vzz_1e21_V_per_m2": 13.5, "asymmetry": 0.45, "isotope": "17O", "quadrupole_coupling_size_MHz": 8.35, "highest_NQR_line_MHz": 2.41}, "O6": {"Vzz_1e21_V_per_m2": 8.87, "asymmetry": 0.25, "isotope": "17O", "quadrupole_coupling_size_MHz": 5.49, "highest_NQR_line_MHz": 1.63}, "O7": {"Vzz_1e21_V_per_m2": 9.61, "asymmetry": 0.3, "isotope": "17O", "quadrupole_coupling_size_MHz": 5.95, "highest_NQR_line_MHz": 1.75}}}, "ground_state": {"method": "r²SCAN+U", "program": "dft", "energy_above_hull_meV_per_atom": 27, "magnetic_order": "antiferromagnetic", "kind_of_order_is_decided_in_this_method": false}, "notes_on_the_results": {"notes": ["By Löwdin's projections, V1's d orbitals hold 3.36 electrons, and dxy + dx²−y² − (dxz + dyz)/2 − dz² is +0.11, with z along the axis of Vzz; V2's d orbitals hold 3.22 electrons, and dxy + dx²−y² − (dxz + dyz)/2 − dz² is −0.49, with z along the axis of Vzz. These counts move charge from anions to cations, so they compare only between sites with like neighbours, and to about 0.03 electron. A positive imbalance makes Vzz more positive, but uneven p orbitals, which aren't counted, often outweigh it.", "At P1, P2, O1, O2, O3, O4, O5, O6 and O7, a coarser mesh of k-points may change the gradient by up to a quarter, or by 0.04 × 10²¹ V/m² where it is small.", "Where the asymmetry is near 1, Vzz's sign and axis say little.", "The remaining notes are on the crystal's structure and ground state.", "The magnetic order is undecided, since the lowest states are too close to rank with confidence.", "The electrons with a U may settle in several states, and this is the lowest that a search found in this cell.", "The ground state's Fermi level lies less than 0.1 eV above a gap of about 0.6 eV, with 2 electrons between them for every 42 atoms, and about 0.2 eV below a gap of about 1.9 eV, with 4 holes between them for every 42 atoms.", "The crystal comes out as a metal with its U, which suits insulators: a U favours moments, and an order of charges or orbitals that would open a gap can be missed."]}, "run_times": {"this_property": ["r²SCAN+U single point with electric field gradients, with its SCF unconverged (42 atoms, 210 k-points, spin-polarised): 15 min on 16 vCPUs (AMD EPYC).", "r²SCAN+U single point with electric field gradients, 2 runs (42 atoms, spin-polarised): 6.5 min (120 k-points) and 33 min (210 k-points) on 32 vCPUs (Intel Xeon).", "r²SCAN+U single point, with its SCF unconverged (42 atoms, 192 k-points, spin-polarised): 20 min on 16 vCPUs (AMD EPYC).", "r²SCAN+U single point (42 atoms, 192 k-points, spin-polarised): 25 min on 32 vCPUs (Intel Xeon).", "Together these used 44 vCPU-hours."]}}